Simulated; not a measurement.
{"formula": "SrAu2GeSe2S2", "space_group": "C2", "property": "second-order optical susceptibility", "method": {"name": "r²SCAN perturbation theory to third order, for the electrons at low frequency with the ions held, on the structure from r²SCAN+rVV10", "program": "The DFT code, with our own scripts for the figures over directions", "known_error": "In our tests on CdTe, ZnGeP₂, GaAs and ZnO, whose gaps in r²SCAN are under 1.5 eV, the largest entries were 1.2, 1.2, 1.35 and 3.2 times those measured with infrared light (ZnO's by Zu et al., arXiv:2304.14532), and a smaller entry was far rougher."}, "notes": ["The response has local fields but no excitons, and keeps r²SCAN's own gap, which is about 1.0 eV on its k-mesh, though a mesh can miss the band edges.", "d is half of χ⁽²⁾, in Voigt's notation with x along a, y along b and z normal to both. Symmetry, and Kleinman's at low frequency, gives the entries that aren't listed, and all change sign in the inverted crystal.", "A powder's d is Kurtz and Perry's root mean square over orientations, which ignores phase matching. The largest d is a size, without its sign.", "The values leave out spin–orbit coupling."], "caution": "The crystal's structure or ground state is in some doubt; see the notes after the results.", "structure": {"cell": {"a": 10.358, "b": 7.616, "c": 6.485, "beta": 128.1}, "sites": [["Sr", "2a", 0, 0, 0], ["Au", "2b", 0, 0.3077, 0.5], ["Au", "2b", 0, 0.694, 0.5], ["Ge", "2a", 0, 0.5133, 0], ["Se", "4c", 0.1757, 0.3285, 0.9761], ["S", "4c", 0.1581, 0.6838, 0.3571]], "relaxed_in": "r²SCAN+rVV10", "starting_structure": "a calculated one from the Open Quantum Materials Database"}, "values": {"powder_d_pm_per_V": 14.8, "largest_d_with_pump_and_harmonic_polarised_alike_pm_per_V": 23.6, "light_polarised_for_that_d": "at θ = 89° from z and φ = 35° from x", "d_pm_per_V": {"d16": -20.5, "d23": 13.7, "d14": -0.97, "d22": 0.58}, "refractive_indices_for_light_polarised": {"along b": 2.417, "at θ = 60° from z and φ = 0° from x": 2.59, "at θ = 30° from z and φ = 180° from x": 2.78}, "miller_ratio_pm_per_V": 0.078}, "ground_state": {"method": "r²SCAN+rVV10", "program": "dft", "energy_above_hull_meV_per_atom": 55, "magnetic_order": "none"}, "notes_on_the_results": {"notes": ["Miller's ratio is the powder's d over the cube of the mean linear susceptibility. The run bounds its own numerical error at 0.04 pm/V in an entry of d.", "The remaining notes are on the crystal's structure and ground state.", "At its size, the gap in r²SCAN+rVV10 is typically 20 to 40% too narrow, by our tests, and can be under half the real one."]}, "run_times": {"this_property": ["r²SCAN DFPT Raman tensors and χ⁽²⁾ with their ground state (8 atoms, 4×4×4 k-mesh, 7×7×7 k-mesh for the density and further k-points of its own for the field's response): 8.7 min on 16 vCPUs (Intel Xeon)."]}}